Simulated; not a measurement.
{"formula": "Ag5Au2Ga2", "space_group": "C2/m", "property": "Bader charges", "method": {"name": "r²SCAN, with Bader's analysis of the density", "program": "our DFT code", "known_error": "In our tests on over 100 crystals, our DFT code's and VASP's mean charges of an element differed by 0.01 e in the median, and by about 0.3 e at most, in perchlorates, where our DFT code's match a calculation with all the electrons."}, "notes": ["Sites are numbered by element in the order of the structure's list, and are given only where an element's atoms differ by 0.05 e or more.", "A Bader charge is not an oxidation state: in a salt it's usually smaller, and in an alloy it also counts how the atoms share the space.", "Our own script averages the atoms' charges, and gives any maximum of the density on a bond between two like atoms of a non-metal or metalloid to those atoms.", "Electrons between the atoms, as in an electride, count as an atom's unless the density has a maximum there.", "The values leave out spin–orbit coupling."], "values": {"mean_charges_e": {"Ag": 0.03, "Au": -0.56, "Ga": 0.47}, "charges_of_unlike_sites_e": {"Ag1": 0.02, "Ag2": 0.01, "Ag3": 0.06}, "mean_basin_volumes_Å3": {"Ag": 17.7, "Au": 21.6, "Ga": 14.2}}, "structure": {"cell": {"a": 8.509, "b": 4.062, "c": 9.367, "beta": 97.76}, "sites": [["Ag", "2a", 0, 0, 0], ["Ag", "4i", 0.1693, 0, 0.5761], ["Ag", "4i", 0.2915, 0, 0.8953], ["Au", "4i", 0.4201, 0, 0.2278], ["Ga", "4i", 0.119, 0, 0.2943]], "relaxed_in": "r²SCAN", "starting_structure": "a calculated one from the Alexandria database"}, "ground_state": {"method": "r²SCAN", "program": "our DFT code", "energy_above_hull_meV_per_atom": 76, "magnetic_order": "none"}, "run_times": {"this_property": ["Our DFT code, r²SCAN single point with Bader charges (9 atoms, 588 k-points): 14 s on 16 vCPUs (AMD EPYC)."]}}